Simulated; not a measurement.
{"formula": "Ba3SrIr2O9", "space_group": "C2/c", "property": "surface energy and work function", "of": {"face": "(1 1 0)", "termination": "half a plane of Ba2Sr2, with O at 0.14 Å beneath it as cut"}, "method": {"name": "r²SCAN on a slab", "program": "dft", "known_error": "In our r²SCAN tests on four faces of Fe and Ni, work functions were 0.25 to 1.0 eV too low, and Fe's mean surface energy matched measurement; other magnets' are untested."}, "notes": ["The slab was started in the crystal's magnetic order, and no other was tried at the face.", "The surface stress is rough: in our test on one face of a metal, it went from 0.8 to 1.9 N/m with the mesh and the thickness.", "The moments are sizes, for each element's outermost atoms, however deep those lie. Each is within a sphere whose radius is about 0.4 of its atom's shortest bond, so a change in that bond at the face changes the value by that alone.", "The cut leaves half of one plane on each side, and a face that ends in a whole plane can have very different values.", "The slab is bare and stoichiometric. A learned potential (PET-OMat) chose its cut and starting positions, from which r²SCAN relaxed it, with its middle held. A reconstruction may have been missed, and no other thickness was tried.", "The values leave out spin–orbit coupling.", "The remaining notes are on the crystal's structure and ground state.", "The magnetic orders were compared without spin–orbit coupling, which is strong on Ir, and can change which is lowest.", "r²SCAN can choose the wrong magnetic order, or give one to a crystal that really has none."], "caution": "Some of these results are doubtful; see the notes after them.", "values": {"surface_energy_J_per_m2": 0.94, "work_function_eV": null, "tensile_surface_stress_averaged_over_directions_N_per_m": 1.1, "outer_atoms_move_out_from_slab_middle_A": {"Ba": -0.35, "Sr": -0.13}, "moment_within_spheres_of_topmost_atoms_μB": {"Ir": 0.4}, "their_moment_within_spheres_in_the_crystal_μB": {"Ir": 0.35}}, "structure": {"cell": {"a": 6.029, "b": 10.322, "c": 14.891, "beta": 92.95}, "sites": [["Ba", "4e", 0, 0.0098, 0.25], ["Ba", "8f", 0.0076, 0.3331, 0.5899], ["Sr", "4a", 0, 0, 0], ["Ir", "8f", 0.0229, 0.336, 0.1663], ["O", "4e", 0, 0.4912, 0.25], ["O", "8f", 0.0444, 0.1817, 0.095], ["O", "8f", 0.1784, 0.4083, 0.4239], ["O", "8f", 0.2311, 0.0904, 0.8933], ["O", "8f", 0.2287, 0.2613, 0.2649]], "relaxed_in": "r²SCAN", "starting_structure": "a calculated one from the Materials Project", "slab": {"atoms": 120, "thickness_A": 10.4, "surface_cell": {"a": 11.95, "b": 14.89, "gamma": 91.5}}}, "ground_state": {"method": "r²SCAN", "program": "dft", "energy_above_hull_meV_per_atom": 13, "magnetic_order": "antiferromagnetic"}, "notes_on_the_results": {"notes": ["Those differ slightly, which adds to the error of any difference between the runs, and can by itself fail a check.", "The crystal has next to no gap, but the slab has one of 0.21 eV, and its Fermi level is taken at the middle of that. So its levels are unreliable, and aren't given as values.", "The cut breaks 20.2 Ba–O (2.69 to 3.32 Å) and 6.7 Sr–O (2.36 to 2.39 Å) bonds per nm², besides 2.2 Ba–O (3.48 Å) contacts, for the two new faces together.", "The remaining notes are on the crystal's structure and ground state.", "Without a U, the gap in r²SCAN of a compound with moments on an open d shell can be several times too narrow.", "By the formula's charges, its Ir has four 5d electrons, and in an octahedron spin–orbit coupling usually leaves such an ion with no moment (J = 0). So the real crystal may well have no moments on Ir, and no order of them. In our tests K₂OsBr₆ and Ba₂YIrO₆ kept their moments even with the coupling, though both are really non-magnetic (Warzanowski et al., doi:10.1103/PhysRevB.108.125120, 2023; and Hammerath et al., arXiv:1707.06027, 2017)."]}, "run_times": {"this_property": ["The learned potential PET-OMat, first guess at the structure, which DFT may not use (60 atoms): 13 s on 4 vCPUs (AMD EPYC).", "The learned potential PET-OMat, screening and relaxations of candidate slabs, 4 runs: from 2.1 min (at most 96 atoms, 1 face) to 10 min (at most 164 atoms, 3 faces) on 16 vCPUs (AMD EPYC), summing to 19 min.", "r²SCAN relaxation in a fixed cell, 2 runs (60 atoms, spin-polarised, cell with vacuum): 6.1 min (18 k-points, 9 steps) and 6.8 min (24 k-points, 8 steps) on 16 vCPUs (AMD EPYC).", "r²SCAN relaxation in a fixed cell (120 atoms, 12 k-points, spin-polarised, cell with vacuum, 7 steps): 11 min on 32 vCPUs (AMD EPYC).", "r²SCAN single point, 7 runs (spin-polarised): from 3.1 min (60 atoms, 252 k-points) to 16 min (120 atoms, 20 k-points, cell with vacuum) on 16 vCPUs (AMD EPYC), summing to 46 min.", "r²SCAN relaxation in a fixed cell (60 atoms, 24 k-points, spin-polarised, cell with vacuum, 7 steps): 59 min on 16 vCPUs (AMD EPYC).", "r²SCAN relaxation in a fixed cell (60 atoms, 24 k-points, spin-polarised, cell with vacuum, 11 steps): 5.2 h on 32 vCPUs (Intel Xeon).", "r²SCAN single point, with its SCF unconverged (60 atoms, 54 k-points, spin-polarised, cell with vacuum): 1.7 h on 16 vCPUs (AMD EPYC).", "r²SCAN single point (60 atoms, 54 k-points, spin-polarised, cell with vacuum): 82 min on 32 vCPUs (Intel Xeon).", "r²SCAN single point with band energies, 2 runs (spin-polarised, cell with vacuum): 8.0 min (60 atoms, 54 k-points, bands at 17 k-points) and 20 min (120 atoms, 20 k-points, bands at 14 k-points) on 16 vCPUs (AMD EPYC).", "r²SCAN relaxation in a fixed cell, with its SCF unconverged (60 atoms, 24 k-points, spin-polarised, cell with vacuum): 32 min on 16 vCPUs (AMD EPYC).", "Together these used 296 vCPU-hours.", "These runs were for 5 cuts of its faces together."]}}